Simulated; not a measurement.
{"formula": "Sr3NiGa10", "space_group": "Pmmm", "property": "optical response and colour of a metal", "method": {"name": "r²SCAN", "program": "dft", "known_error": "In our tests on 21 metals, its reflectance near 633 nm missed the measured one by 4 percentage points in the median, but by 19 to 28 in copper, TiN and AuAl₂, and in an earlier test by 38 in VN."}, "notes": ["The spectrum is that of independent particles, without local fields or spin–orbit coupling. The free electrons' damping isn't calculated, but taken as 0.1 eV. The transitions between bands are smeared by 0.1 eV, and their lifetimes, which would smooth peaks and dips, are left out.", "A reflectance is a flat surface's at normal incidence, and the colour is that of its mirror reflection in daylight. They and ε are means over polarisations. The film is free-standing and has that mean ε, and the sunlight is AM1.5G. The sphere is far smaller than the wavelength, and a value for a range is a mean over photon energy. The dip is the lowest clear local minimum from 390 to 750 nm, and its place is only rough.", "The lowest plasmon is taken as the first energy at which ε₁ rises through zero with an ε₂ under 2, or under 5 if that zero is sharp. The strongest peak of energy loss can lie far higher. Over 8 eV ε₁ often grazes zero, so the plasmon can be many eV wide, and another zero could have counted. Its energy hasn't been tested against measurement."], "values": {"unscreened_plasma_energy_of_free_electrons_eV": 3.95, "least_unscreened_plasma_energy_over_polarisations_eV": 2.55, "polarisation_of_plasmon_and_onset": "along a", "lowest_plasmon_eV": 12.97, "interband_onset_eV": null, "reflectance_percent": {"450 nm": 52, "550 nm": 53, "633 nm": 53, "650 nm": 52}, "permittivity_at_633_nm": {"ε1": 1.8, "ε2": 20}, "dip_in_reflectance": {"wavelength_nm": 480, "reflectance_percent": 50}, "interband_ε2": {"0.5 eV": 55, "0.75 eV": 35, "1 eV": 27, "1.25 eV": 22, "1.5 eV": 20, "2 eV": 20, "3 eV": 16, "5 eV": 6.2}, "colour_CIELAB": {"L*": 78, "a*": 0, "b*": 1, "C*": 1}, "sunlight_absorbed_by_an_opaque_piece_percent": 43, "daylight_through_a_10_nm_film_percent": 24, "width_of_hyperbolic_range_eV": 0.0, "absorption_of_a_small_sphere_in_water_um2_per_um3": {"400 to 700 nm": 15, "700 to 1350 nm": 6.5}, "mean_interband_ε2_from_800_to_2500_nm": 30}, "structure": {"cell": {"a": 4.316, "b": 4.417, "c": 15.52}, "sites": [["Sr", "1a", 0, 0, 0], ["Sr", "2s", 0.5, 0, 0.2515], ["Ni", "1d", 0.5, 0, 0.5], ["Ga", "2q", 0, 0, 0.4177], ["Ga", "2r", 0, 0.5, 0.1609], ["Ga", "2r", 0, 0.5, 0.322], ["Ga", "2t", 0.5, 0.5, 0.082], ["Ga", "2t", 0.5, 0.5, 0.4181]], "relaxed_in": "r²SCAN", "starting_structure": "a calculated one, made by putting other elements into a structure from the Materials Project or the Crystallography Open Database and relaxing it with the learned potential PET-OMat"}, "ground_state": {"method": "r²SCAN", "program": "dft", "energy_above_hull_meV_per_atom": 34, "magnetic_order": "none"}, "notes_on_the_results": {"notes": ["The free electrons' plasma energy is 3.95 eV (4.5 along a, 4.5 along b and 2.6 along c). The plasmon is given for light polarised along a, where the crystal conducts best. That polarisation's ε₁ first rises through zero at 2.16 eV, but with an ε₂ of 16 that is too damped to count as a plasmon. The lowest zero that is sharp, or has little loss, is the plasmon at 12.97 eV.", "For light polarised along a, the ε₂ of the transitions between bands is already over 1 at 0.3 eV, the lowest energy that is looked at, so no onset is given. A clear window, in which it stays under 1 just above the plasmon, is looked for only where the plasmon lies under 5 eV.", "At 633 nm, by axis, ε is −2.0 + 20i along a, 0.41 + 17i along b and 7.1 + 23i along c. Depending on the polarisation, it reflects 56% along a, 50% along b and 52% along c, a contrast of 5 points by the unrounded values.", "The absorption of a small sphere of it in water has no strong, clear peak between 0.5 and 5 eV, but rises to 85 μm² per μm³ by 5 eV. The sphere's plasmon needs ε₁ near −3.5 and a small ε₂.", "From 1.30 eV to 2.35 eV, ε₁ is negative for one polarisation and positive for another, and that is the widest of several such stretches. But to count as hyperbolic it has to be larger in size than ε₂ in both, and no such range is 0.05 eV wide. Within that stretch it comes nearest at 2.04 eV, where ε is −2.3 + 18i along a, 0.82 + 17i along b and 4.8 + 24i along c."]}, "run_times": {"this_property": ["r²SCAN single point with independent-particle optics (14 atoms, 196 k-points, 98-point k-mesh for the optics, 197 bands, k·p interpolation between the k-points): 4.2 min on 4 vCPUs (Intel Xeon)."]}}